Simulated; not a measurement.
{"material": "amorphous Si₁O₀.₈N₀.₈ on Ge", "family": "amorphous insulators on silicon, germanium and other cubic channels", "design": {"channel": "Ge", "host": "Si", "guest": null, "share": 0.5, "nitrogen": 0.5}, "what": "one periodic stack of amorphous Si₁O₀.₈N₀.₈ and Ge(001), with two interfaces", "formula": "Ge88N54O55Si60", "method": "A stack is periodic, with two abrupt interfaces on Ge(001), and has no native oxide, interlayer, hydrogen or fixed charge. The insulator has just enough extra anions to take the electrons of the faces' cut bonds. The insulator was melted and quenched between the faces by the learned potential PET-MAD, with every mass set to 25 u, under restraints that keep the channel whole, its back bonds free of anions, the anions apart and the film unpolarised. Then r²SCAN relaxed it for up to about eight steps at one k-point, with the channel's inner planes held, and lined up the two sides by the potentials at their atoms. The insulator's edges are medians over 5 cells of the glass alone, which PET-MAD quenched and r²SCAN relaxed. They are from PBE0 with 1/ε∞ of exact exchange, in one snapshot of PET-MAD's zero-point and 300 K vibrations. The channel's edges are HSE06's at r²SCAN's lattice, with the valence edge raised as spin–orbit coupling raises r²SCAN's. The code is our DFT code, but for the channel's lattice and spin–orbit shift and the glass's ε∞, which are VASP's.", "check_against_measurements": {"summary": "This method failed its check, against internal photoemission from one group on 12 channels and photoemission from seven groups on silicon. Between channels, a change in the insulator's conduction edge over the channel's valence edge was 0.68 eV off (root mean square), where 0.5 was allowed and predicting no change gives 0.70. A change of insulator was 0.69 eV off for electrons, against 0.64, and 0.87 for holes, against 0.92. Without silica, both were about twice as far off as predicting no change. Against internal photoemission, the conduction edges of insulators other than silica lay 0.5 eV too low on silicon, on average, and 0.5 eV too high on germanium. Barriers for holes were 0.7 eV too high on average, and Al₂O₃'s and HfO₂'s on silicon 0.9 to 2.3 eV too high. Nine of the alloy channels weren't compared, SiGe among them. The channel's gap, which the barrier for electrons subtracts, is unchecked, as are the density, the permittivity and the bonds.", "properties": {}}, "caveats": ["The potential feels no long-range field, and it sets where the ions near the interface end up, and so the interface's dipole. Melting eight pairs again in r²SCAN moved their mean barriers by up to 0.7 eV, and the standard errors leave that out.", "A stack has a gap if r²SCAN gives it over 0.3 eV at its one k-point. The others are averaged in, and the mean is unsound if they are the majority.", "By our own rule, a cell is partly crystallised if its cations' strongest Bragg peak is over half a perfect crystal's. Glassy ones have 0.15 to 0.4 of it, and some lie between.", "The hybrid's gaps of these glasses can miss those of real films by about 2 eV either way. Silica's is 9.9 eV against a measured 8.9 (Afanas'ev and Stesmans, 2000)."], "this_stack": {"electron_barrier_ev": null, "hole_barrier_ev": null, "r2scan_gap_at_one_k_point_ev": 0.04}, "mean_of_all_stacks": {"electron_barrier_ev": null, "hole_barrier_ev": null, "percent_with_a_gap": 20.0}, "partly_crystallised": false, "strongest_bragg_peak_of_the_cations": 0.165, "mean_atom_of_the_channel_faces": {"bonds_to_insulator_anions": 1.688, "bonds_to_insulator_cations": 0.125, "bonds_along_the_face": 0.125, "share_with_under_four_bonds": 0.25}, "largest_force_left_ev_angstrom": 0.131, "quench_ps": 13.8, "structure_from_learned_potential": {"lattice_angstrom": [[11.361, 0.0, 0.0], [0.0, 11.361, 0.0], [0.0, 0.0, 34.429]], "sites_fractional": [["Ge", 0.0283, 0.041, 0.4133], ["Ge", 0.236, 0.2397, 0.4065], ["Ge", 0.9482, 0.4547, 0.4231], ["Ge", 0.2873, 0.7716, 0.4097], ["Ge", 0.5317, 0.0595, 0.4166], ["Ge", 0.7476, 0.2558, 0.4081], ["Ge", 0.5594, 0.5736, 0.41], ["Ge", 0.7304, 0.7348, 0.4129], ["Ge", 0.1087, 0.3818, 0.3732], ["Ge", 0.388, 0.1388, 0.3694], ["Ge", 0.1284, 0.8812, 0.3769], ["Ge", 0.3855, 0.6263, 0.3696], ["Ge", 0.6239, 0.3921, 0.372], ["Ge", 0.8783, 0.1292, 0.3693], ["Ge", 0.6235, 0.8888, 0.3755], ["Ge", 0.8751, 0.6177, 0.3756], ["Ge", 0.0026, 0.2529, 0.3288], ["Ge", 0.2572, 0.0026, 0.3321], ["Ge", 0.0049, 0.7473, 0.3341], ["Ge", 0.2465, 0.4997, 0.3319], ["Ge", 0.5072, 0.2617, 0.3291], ["Ge", 0.7512, 0.0004, 0.331], ["Ge", 0.5048, 0.762, 0.3299], ["Ge", 0.7545, 0.5043, 0.3299], ["Ge", 0.125, 0.125, 0.2887], ["Ge", 0.375, 0.375, 0.2887], ["Ge", 0.125, 0.625, 0.2887], ["Ge", 0.375, 0.875, 0.2887], ["Ge", 0.625, 0.125, 0.2887], ["Ge", 0.875, 0.375, 0.2887], ["Ge", 0.625, 0.625, 0.2887], ["Ge", 0.875, 0.875, 0.2887], ["Ge", 0.0, 0.0, 0.2475], ["Ge", 0.25, 0.25, 0.2475], ["Ge", 0.0, 0.5, 0.2475], ["Ge", 0.25, 0.75, 0.2475], ["Ge", 0.5, 0.0, 0.2475], ["Ge", 0.75, 0.25, 0.2475], ["Ge", 0.5, 0.5, 0.2475], ["Ge", 0.75, 0.75, 0.2475], ["Ge", 0.125, 0.375, 0.2062], ["Ge", 0.375, 0.125, 0.2062], ["Ge", 0.125, 0.875, 0.2062], ["Ge", 0.375, 0.625, 0.2062], ["Ge", 0.625, 0.375, 0.2062], ["Ge", 0.875, 0.125, 0.2062], ["Ge", 0.625, 0.875, 0.2062], ["Ge", 0.875, 0.625, 0.2062], ["Ge", 0.0, 0.25, 0.165], ["Ge", 0.25, 0.0, 0.165], ["Ge", 0.0, 0.75, 0.165], ["Ge", 0.25, 0.5, 0.165], ["Ge", 0.5, 0.25, 0.165], ["Ge", 0.75, 0.0, 0.165], ["Ge", 0.5, 0.75, 0.165], ["Ge", 0.75, 0.5, 0.165], ["Ge", 0.125, 0.125, 0.1237], ["Ge", 0.375, 0.375, 0.1237], ["Ge", 0.125, 0.625, 0.1237], ["Ge", 0.375, 0.875, 0.1237], ["Ge", 0.625, 0.125, 0.1237], ["Ge", 0.875, 0.375, 0.1237], ["Ge", 0.625, 0.625, 0.1237], ["Ge", 0.875, 0.875, 0.1237], ["Ge", 0.9982, 0.0079, 0.0787], ["Ge", 0.2554, 0.2495, 0.0818], ["Ge", 0.0089, 0.4937, 0.0832], ["Ge", 0.2576, 0.7463, 0.0842], ["Ge", 0.5117, 0.9876, 0.0836], ["Ge", 0.758, 0.2444, 0.0815], ["Ge", 0.5032, 0.491, 0.0832], ["Ge", 0.7619, 0.7476, 0.0805], ["Ge", 0.1506, 0.3948, 0.0409], ["Ge", 0.3887, 0.1184, 0.0452], ["Ge", 0.1448, 0.8815, 0.0441], ["Ge", 0.3891, 0.6267, 0.0442], ["Ge", 0.6207, 0.359, 0.0422], ["Ge", 0.8869, 0.1446, 0.0318], ["Ge", 0.6471, 0.8828, 0.0384], ["Ge", 0.8993, 0.6223, 0.0408], ["Ge", 0.0547, 0.2748, 0.9918], ["Ge", 0.3179, 0.9542, 0.0056], ["Ge", 0.0424, 0.7487, 0.0021], ["Ge", 0.2386, 0.5592, 0.9976], ["Ge", 0.5162, 0.2093, 0.9985], ["Ge", 0.7102, 0.0576, 0.993], ["Ge", 0.5434, 0.7189, 0.0054], ["Ge", 0.7552, 0.4934, 0.0089], ["N", 0.4675, 0.7336, 0.7605], ["Si", 0.7423, 0.5016, 0.8743], ["Si", 0.0562, 0.4008, 0.4962], ["Si", 0.3166, 0.464, 0.5244], ["N", 0.5698, 0.8625, 0.9144], ["O", 0.2534, 0.326, 0.6941], ["Si", 0.1813, 0.278, 0.8689], ["O", 0.5935, 0.3499, 0.5748], ["N", 0.5625, 0.8427, 0.6357], ["Si", 0.0923, 0.9254, 0.8734], ["O", 0.3428, 0.5337, 0.5651], ["O", 0.426, 0.7057, 0.5241], ["Si", 0.3771, 0.6969, 0.7238], ["Si", 0.2296, 0.03, 0.5376], ["N", 0.0406, 0.2238, 0.8762], ["N", 0.7797, 0.7897, 0.4574], ["O", 0.7506, 0.4723, 0.713], ["Si", 0.4812, 0.3389, 0.9265], ["O", 0.0184, 0.1326, 0.6103], ["Si", 0.6004, 0.7762, 0.6792], ["O", 0.5691, 0.8538, 0.4916], ["N", 0.1338, 0.1806, 0.9544], ["N", 0.4523, 0.0262, 0.5951], ["Si", 0.4202, 0.796, 0.6403], ["N", 0.8626, 0.0825, 0.801], ["Si", 0.7418, 0.5374, 0.6722], ["Si", 0.0192, 0.1485, 0.9191], ["Si", 0.451, 0.8088, 0.9404], ["Si", 0.5591, 0.3139, 0.5293], ["Si", 0.9151, 0.297, 0.8595], ["N", 0.2643, 0.7675, 0.8015], ["N", 0.4508, 0.708, 0.6807], ["O", 0.007, 0.4003, 0.9622], ["O", 0.3495, 0.3505, 0.7591], ["N", 0.855, 0.17, 0.5074], ["N", 0.9188, 0.4006, 0.5184], ["Si", 0.8859, 0.4575, 0.5607], ["N", 0.3258, 0.9145, 0.653], ["O", 0.6428, 0.1618, 0.4317], ["N", 0.4008, 0.2522, 0.9606], ["Si", 0.1123, 0.0756, 0.7317], ["N", 0.695, 0.785, 0.789], ["O", 0.6982, 0.6702, 0.6732], ["N", 0.2778, 0.5756, 0.7382], ["Si", 0.6411, 0.6825, 0.8193], ["N", 0.1592, 0.6818, 0.971], ["Si", 0.4887, 0.0662, 0.8152], ["N", 0.0511, 0.9128, 0.8239], ["Si", 0.3537, 0.2956, 0.8025], ["Si", 0.4003, 0.6517, 0.4805], ["O", 0.4946, 0.5727, 0.4572], ["Si", 0.2722, 0.4807, 0.9124], ["O", 0.2686, 0.4644, 0.9592], ["N", 0.3645, 0.7817, 0.4564], ["N", 0.4888, 0.9407, 0.7862], ["Si", 0.8876, 0.3671, 0.9379], ["N", 0.9374, 0.923, 0.5838], ["Si", 0.2991, 0.936, 0.6992], ["O", 0.398, 0.4278, 0.8999], ["O", 0.4394, 0.3876, 0.5182], ["O", 0.3201, 0.8102, 0.9195], ["O", 0.1477, 0.5314, 0.8077], ["N", 0.29, 0.1594, 0.5187], ["O", 0.3843, 0.1566, 0.8024], ["O", 0.4565, 0.37, 0.8234], ["O", 0.6591, 0.4633, 0.6408], ["O", 0.826, 0.3596, 0.5996], ["O", 0.8311, 0.8246, 0.9126], ["O", 0.2799, 0.817, 0.7226], ["Si", 0.9224, 0.2229, 0.7808], ["N", 0.0562, 0.4879, 0.4579], ["Si", 0.3305, 0.046, 0.8859], ["Si", 0.5893, 0.8397, 0.7595], ["Si", 0.7487, 0.0773, 0.8368], ["O", 0.3668, 0.7321, 0.6018], ["N", 0.5741, 0.2574, 0.9025], ["Si", 0.713, 0.1526, 0.6715], ["Si", 0.6922, 0.7792, 0.4956], ["N", 0.7484, 0.7884, 0.5447], ["O", 0.9048, 0.2198, 0.9376], ["N", 0.6664, 0.6109, 0.9891], ["O", 0.2405, 0.6127, 0.8995], ["Si", 0.6833, 0.6517, 0.5519], ["N", 0.6323, 0.3546, 0.7693], ["Si", 0.9844, 0.1792, 0.6527], ["Si", 0.4234, 0.6522, 0.5679], ["N", 0.2614, 0.0675, 0.7184], ["O", 0.7478, 0.6168, 0.8461], ["N", 0.4525, 0.0305, 0.4614], ["Si", 0.4205, 0.0951, 0.5063], ["Si", 0.803, 0.9012, 0.572], ["Si", 0.994, 0.0168, 0.7936], ["O", 0.6554, 0.64, 0.5059], ["Si", 0.96, 0.868, 0.9267], ["O", 0.0791, 0.9395, 0.7542], ["N", 0.0015, 0.0035, 0.9057], ["O", 0.5629, 0.6314, 0.5779], ["O", 0.6951, 0.9783, 0.5867], ["Si", 0.2536, 0.4163, 0.7327], ["O", 0.1232, 0.3911, 0.752], ["Si", 0.4195, 0.8036, 0.8015], ["Si", 0.2211, 0.2599, 0.4926], ["O", 0.2919, 0.1502, 0.6428], ["Si", 0.2839, 0.1769, 0.9406], ["N", 0.0492, 0.1416, 0.7704], ["N", 0.8646, 0.4158, 0.8897], ["Si", 0.5548, 0.8944, 0.866], ["Si", 0.2, 0.7287, 0.9233], ["Si", 0.3231, 0.0279, 0.6163], ["Si", 0.433, 0.8939, 0.4832], ["Si", 0.1311, 0.8345, 0.7889], ["Si", 0.689, 0.4296, 0.5966], ["Si", 0.7165, 0.9176, 0.9132], ["N", 0.4844, 0.6706, 0.955], ["O", 0.9797, 0.0201, 0.4613], ["O", 0.7814, 0.4072, 0.9656], ["O", 0.68, 0.344, 0.5056], ["N", 0.3586, 0.9564, 0.5211], ["N", 0.7004, 0.956, 0.8635], ["N", 0.1673, 0.1065, 0.4197], ["Si", 0.5786, 0.4251, 0.8053], ["Si", 0.9334, 0.4262, 0.6286], ["Si", 0.2328, 0.1861, 0.6829], ["N", 0.433, 0.8704, 0.9861], ["N", 0.8354, 0.3428, 0.4435], ["Si", 0.1065, 0.3936, 0.7995], ["O", 0.2218, 0.9753, 0.8665], ["Si", 0.7241, 0.3452, 0.7343], ["O", 0.0808, 0.7146, 0.7692], ["O", 0.528, 0.1762, 0.5225], ["N", 0.0766, 0.0516, 0.5315], ["Si", 0.8152, 0.3026, 0.4934], ["N", 0.5188, 0.7675, 0.8403], ["N", 0.1906, 0.3839, 0.5205], ["N", 0.204, 0.0019, 0.5863], ["O", 0.5363, 0.4338, 0.9579], ["N", 0.0838, 0.1421, 0.688], ["O", 0.1718, 0.4009, 0.8927], ["N", 0.6162, 0.1455, 0.8248], ["N", 0.6322, 0.8682, 0.7147], ["O", 0.6675, 0.3995, 0.8467], ["O", 0.9695, 0.8557, 0.9732], ["O", 0.3257, 0.0363, 0.9347], ["N", 0.7498, 0.0142, 0.9472], ["Si", 0.9843, 0.1132, 0.4975], ["N", 0.7611, 0.5354, 0.5692], ["N", 0.2133, 0.3094, 0.8216], ["O", 0.8534, 0.1407, 0.6657], ["Si", 0.0475, 0.0196, 0.5805], ["O", 0.074, 0.2431, 0.4845], ["N", 0.2856, 0.192, 0.8898], ["Si", 0.5888, 0.5637, 0.9492], ["O", 0.6814, 0.2609, 0.6981], ["O", 0.6646, 0.5509, 0.9097], ["N", 0.6124, 0.0806, 0.6519], ["Si", 0.6478, 0.2501, 0.8626], ["O", 0.8761, 0.528, 0.6541], ["N", 0.7955, 0.2041, 0.8611], ["N", 0.0815, 0.8009, 0.9026], ["O", 0.8518, 0.2781, 0.7452], ["O", 0.9965, 0.4829, 0.5902], ["Si", 0.1987, 0.6336, 0.7789], ["O", 0.2965, 0.56, 0.4899], ["N", 0.966, 0.3366, 0.8126], ["O", 0.5693, 0.5653, 0.8054], ["N", 0.4488, 0.0032, 0.86], ["O", 0.2908, 0.2927, 0.4529], ["Si", 0.5788, 0.9863, 0.6165], ["O", 0.9965, 0.3238, 0.6517]]}, "structure_after_r2scan": {"lattice_angstrom": [[11.361, 0.0, 0.0], [0.0, 11.361, 0.0], [0.0, 0.0, 34.429]], "sites_fractional": [["Ge", 0.0248, 0.0346, 0.4124], ["Ge", 0.2316, 0.234, 0.4076], ["Ge", 0.9346, 0.4514, 0.4245], ["Ge", 0.2772, 0.7619, 0.408], ["Ge", 0.5251, 0.0521, 0.4168], ["Ge", 0.7405, 0.2489, 0.4074], ["Ge", 0.5518, 0.5677, 0.4094], ["Ge", 0.72, 0.7265, 0.4136], ["Ge", 0.1078, 0.3796, 0.3731], ["Ge", 0.3845, 0.1353, 0.3687], ["Ge", 0.1222, 0.8772, 0.3751], ["Ge", 0.3817, 0.6206, 0.3684], ["Ge", 0.6195, 0.3876, 0.3723], ["Ge", 0.8755, 0.1257, 0.3697], ["Ge", 0.6217, 0.8855, 0.3748], ["Ge", 0.8688, 0.6155, 0.3747], ["Ge", 0.9996, 0.2511, 0.3293], ["Ge", 0.2537, 0.0003, 0.3318], ["Ge", 0.001, 0.7435, 0.3331], ["Ge", 0.2436, 0.4963, 0.3308], ["Ge", 0.5048, 0.2592, 0.3289], ["Ge", 0.7491, 0.9988, 0.3306], ["Ge", 0.5016, 0.7598, 0.33], ["Ge", 0.7499, 0.4997, 0.3297], ["Ge", 0.125, 0.125, 0.2887], ["Ge", 0.375, 0.375, 0.2887], ["Ge", 0.125, 0.625, 0.2887], ["Ge", 0.375, 0.875, 0.2887], ["Ge", 0.625, 0.125, 0.2887], ["Ge", 0.875, 0.375, 0.2887], ["Ge", 0.625, 0.625, 0.2887], ["Ge", 0.875, 0.875, 0.2887], ["Ge", 0.0, 0.0, 0.2475], ["Ge", 0.25, 0.25, 0.2475], ["Ge", 0.0, 0.5, 0.2475], ["Ge", 0.25, 0.75, 0.2475], ["Ge", 0.5, 0.0, 0.2475], ["Ge", 0.75, 0.25, 0.2475], ["Ge", 0.5, 0.5, 0.2475], ["Ge", 0.75, 0.75, 0.2475], ["Ge", 0.125, 0.375, 0.2062], ["Ge", 0.375, 0.125, 0.2062], ["Ge", 0.125, 0.875, 0.2062], ["Ge", 0.375, 0.625, 0.2062], ["Ge", 0.625, 0.375, 0.2062], ["Ge", 0.875, 0.125, 0.2062], ["Ge", 0.625, 0.875, 0.2062], ["Ge", 0.875, 0.625, 0.2062], ["Ge", 0.0, 0.25, 0.165], ["Ge", 0.25, 0.0, 0.165], ["Ge", 0.0, 0.75, 0.165], ["Ge", 0.25, 0.5, 0.165], ["Ge", 0.5, 0.25, 0.165], ["Ge", 0.75, 0.0, 0.165], ["Ge", 0.5, 0.75, 0.165], ["Ge", 0.75, 0.5, 0.165], ["Ge", 0.125, 0.125, 0.1237], ["Ge", 0.375, 0.375, 0.1237], ["Ge", 0.125, 0.625, 0.1237], ["Ge", 0.375, 0.875, 0.1237], ["Ge", 0.625, 0.125, 0.1237], ["Ge", 0.875, 0.375, 0.1237], ["Ge", 0.625, 0.625, 0.1237], ["Ge", 0.875, 0.875, 0.1237], ["Ge", 0.9949, 0.0093, 0.0792], ["Ge", 0.2517, 0.2514, 0.0821], ["Ge", 0.0051, 0.495, 0.0834], ["Ge", 0.2543, 0.7486, 0.0843], ["Ge", 0.5079, 0.9886, 0.0834], ["Ge", 0.7532, 0.2463, 0.0812], ["Ge", 0.499, 0.4919, 0.0829], ["Ge", 0.7589, 0.7483, 0.0807], ["Ge", 0.1411, 0.3913, 0.0403], ["Ge", 0.3781, 0.1152, 0.0454], ["Ge", 0.1326, 0.8782, 0.0442], ["Ge", 0.3788, 0.6243, 0.0437], ["Ge", 0.6101, 0.3546, 0.0415], ["Ge", 0.8786, 0.142, 0.0316], ["Ge", 0.6371, 0.8775, 0.0384], ["Ge", 0.8888, 0.6172, 0.0405], ["Ge", 0.0379, 0.2731, 0.9921], ["Ge", 0.3044, 0.9524, 0.0063], ["Ge", 0.0287, 0.7447, 0.0029], ["Ge", 0.2267, 0.5546, 0.9974], ["Ge", 0.5012, 0.205, 0.9974], ["Ge", 0.7029, 0.0476, 0.9943], ["Ge", 0.5309, 0.7157, 0.0056], ["Ge", 0.7407, 0.4919, 0.0089], ["N", 0.4399, 0.7279, 0.7597], ["Si", 0.7199, 0.4957, 0.8743], ["Si", 0.0378, 0.395, 0.4973], ["Si", 0.2989, 0.4574, 0.5238], ["N", 0.5486, 0.8581, 0.9148], ["O", 0.2273, 0.3187, 0.6936], ["Si", 0.1592, 0.2721, 0.8688], ["O", 0.5747, 0.3366, 0.5737], ["N", 0.537, 0.8347, 0.6349], ["Si", 0.0701, 0.9197, 0.8742], ["O", 0.321, 0.5286, 0.5642], ["O", 0.4062, 0.6986, 0.5228], ["Si", 0.3489, 0.6899, 0.7231], ["Si", 0.2094, 0.0235, 0.5364], ["N", 0.0185, 0.2185, 0.8764], ["N", 0.7655, 0.7792, 0.4587], ["O", 0.7214, 0.4588, 0.7125], ["Si", 0.4607, 0.3363, 0.9268], ["O", 0.9947, 0.1217, 0.6103], ["Si", 0.5735, 0.7647, 0.6781], ["O", 0.5519, 0.8441, 0.49], ["N", 0.1138, 0.1773, 0.9543], ["N", 0.4284, 0.0193, 0.5945], ["Si", 0.3938, 0.7899, 0.6394], ["N", 0.8394, 0.0761, 0.8015], ["Si", 0.7143, 0.5241, 0.6718], ["Si", 0.998, 0.1443, 0.9195], ["Si", 0.4313, 0.8039, 0.9415], ["Si", 0.5406, 0.3053, 0.528], ["Si", 0.8925, 0.2908, 0.8598], ["N", 0.2389, 0.7608, 0.801], ["N", 0.423, 0.7019, 0.6799], ["O", 0.9877, 0.3967, 0.9623], ["O", 0.3237, 0.3444, 0.7586], ["N", 0.8364, 0.1635, 0.5056], ["N", 0.8996, 0.3945, 0.5188], ["Si", 0.8643, 0.4509, 0.5609], ["N", 0.3013, 0.9087, 0.6524], ["O", 0.6348, 0.1553, 0.4309], ["N", 0.3813, 0.2478, 0.9607], ["Si", 0.0891, 0.0685, 0.7318], ["N", 0.6651, 0.7769, 0.7886], ["O", 0.6691, 0.6567, 0.6723], ["N", 0.2494, 0.5696, 0.7376], ["Si", 0.6145, 0.6747, 0.8199], ["N", 0.144, 0.6772, 0.9716], ["Si", 0.4651, 0.0598, 0.8147], ["N", 0.0285, 0.9076, 0.8245], ["Si", 0.3289, 0.2888, 0.802], ["Si", 0.3852, 0.6425, 0.4791], ["O", 0.4788, 0.5646, 0.4553], ["Si", 0.2521, 0.4764, 0.9118], ["O", 0.249, 0.4591, 0.9585], ["N", 0.3499, 0.7731, 0.4549], ["N", 0.4651, 0.9335, 0.7856], ["Si", 0.868, 0.3632, 0.938], ["N", 0.916, 0.9148, 0.5811], ["Si", 0.2755, 0.9291, 0.6988], ["O", 0.3787, 0.4243, 0.8997], ["O", 0.4217, 0.3809, 0.5179], ["O", 0.3007, 0.8061, 0.9205], ["O", 0.1235, 0.5243, 0.8078], ["N", 0.2703, 0.1512, 0.5168], ["O", 0.3613, 0.15, 0.8014], ["O", 0.4306, 0.3632, 0.8235], ["O", 0.6342, 0.4485, 0.6401], ["O", 0.8054, 0.3503, 0.5992], ["O", 0.8102, 0.8184, 0.9137], ["O", 0.2527, 0.8094, 0.7214], ["Si", 0.8979, 0.2163, 0.7812], ["N", 0.0394, 0.4864, 0.4598], ["Si", 0.3086, 0.0402, 0.8861], ["Si", 0.5608, 0.8312, 0.7581], ["Si", 0.7258, 0.0717, 0.8371], ["O", 0.3424, 0.7284, 0.6001], ["N", 0.553, 0.2523, 0.9032], ["Si", 0.6886, 0.1438, 0.6716], ["Si", 0.6732, 0.7675, 0.4957], ["N", 0.7261, 0.7772, 0.5447], ["O", 0.8841, 0.2162, 0.9378], ["N", 0.651, 0.6081, 0.9886], ["O", 0.2213, 0.6091, 0.8995], ["Si", 0.6597, 0.6416, 0.5518], ["N", 0.6071, 0.3469, 0.7704], ["Si", 0.9614, 0.171, 0.6525], ["Si", 0.4007, 0.647, 0.567], ["N", 0.238, 0.0606, 0.7181], ["O", 0.7229, 0.6101, 0.8455], ["N", 0.4372, 0.0218, 0.4599], ["Si", 0.4008, 0.0874, 0.5044], ["Si", 0.7804, 0.8925, 0.5711], ["Si", 0.9711, 0.0116, 0.7942], ["O", 0.6339, 0.6291, 0.5056], ["Si", 0.9394, 0.863, 0.9279], ["O", 0.0561, 0.9329, 0.7547], ["N", 0.9798, 0.9986, 0.9065], ["O", 0.5391, 0.6236, 0.5775], ["O", 0.6705, 0.9686, 0.585], ["Si", 0.2268, 0.4092, 0.7322], ["O", 0.097, 0.3842, 0.7517], ["Si", 0.3939, 0.7971, 0.8013], ["Si", 0.2031, 0.2555, 0.4921], ["O", 0.2673, 0.1432, 0.6421], ["Si", 0.2637, 0.1723, 0.9406], ["N", 0.0244, 0.1352, 0.7699], ["N", 0.8425, 0.4105, 0.8896], ["Si", 0.5322, 0.889, 0.8666], ["Si", 0.1808, 0.7238, 0.924], ["Si", 0.2988, 0.0214, 0.6159], ["Si", 0.4159, 0.8855, 0.4824], ["Si", 0.1052, 0.8272, 0.7895], ["Si", 0.6675, 0.4175, 0.5961], ["Si", 0.6955, 0.911, 0.9135], ["N", 0.4659, 0.6659, 0.9555], ["O", 0.9636, 0.017, 0.459], ["O", 0.7627, 0.4049, 0.9655], ["O", 0.6611, 0.3367, 0.5043], ["N", 0.3377, 0.9493, 0.5191], ["N", 0.6781, 0.9502, 0.864], ["N", 0.1578, 0.1073, 0.4226], ["Si", 0.5529, 0.4185, 0.8059], ["Si", 0.9111, 0.418, 0.6287], ["Si", 0.2085, 0.1786, 0.6824], ["N", 0.4189, 0.8683, 0.9869], ["N", 0.8225, 0.3388, 0.4435], ["Si", 0.0818, 0.3867, 0.7993], ["O", 0.1995, 0.9691, 0.8673], ["Si", 0.6973, 0.3338, 0.7351], ["O", 0.0533, 0.7078, 0.7701], ["O", 0.5085, 0.1684, 0.5202], ["N", 0.0565, 0.0457, 0.5303], ["Si", 0.7977, 0.2972, 0.493], ["N", 0.4954, 0.7626, 0.8402], ["N", 0.1725, 0.3774, 0.5207], ["N", 0.1821, 0.9951, 0.585], ["O", 0.5168, 0.43, 0.9583], ["N", 0.0597, 0.1333, 0.6878], ["O", 0.1523, 0.3965, 0.8919], ["N", 0.5924, 0.1387, 0.8254], ["N", 0.6086, 0.8561, 0.7137], ["O", 0.6427, 0.394, 0.847], ["O", 0.95, 0.8492, 0.9743], ["O", 0.306, 0.0319, 0.9351], ["N", 0.7337, 0.0084, 0.9472], ["Si", 0.9662, 0.1079, 0.4958], ["N", 0.7375, 0.5256, 0.5691], ["N", 0.1887, 0.3014, 0.8211], ["O", 0.8291, 0.1385, 0.6658], ["Si", 0.0257, 0.0129, 0.5792], ["O", 0.0557, 0.2398, 0.4838], ["N", 0.2639, 0.1862, 0.8898], ["Si", 0.5702, 0.5598, 0.9497], ["O", 0.6519, 0.2447, 0.7005], ["O", 0.6438, 0.5462, 0.9096], ["N", 0.5926, 0.07, 0.6504], ["Si", 0.6249, 0.2444, 0.8629], ["O", 0.8495, 0.5165, 0.6544], ["N", 0.7721, 0.1991, 0.8611], ["N", 0.0612, 0.7961, 0.9038], ["O", 0.8261, 0.2697, 0.7456], ["O", 0.9736, 0.478, 0.5907], ["Si", 0.1719, 0.6266, 0.7787], ["O", 0.2814, 0.5505, 0.4882], ["N", 0.9419, 0.33, 0.8126], ["O", 0.5418, 0.559, 0.8057], ["N", 0.4256, 0.9965, 0.8596], ["O", 0.2777, 0.2931, 0.4537], ["Si", 0.5554, 0.977, 0.6153], ["O", 0.9767, 0.3155, 0.6507]]}, "definitions": "The barrier for holes is the channel's valence edge less the insulator's, and that for electrons is the insulator's conduction edge less the channel's. By our own rule, the glass's valence edge passes over one filled level for every 20 anions, which in oxides usually puts it 0.2 to 0.7 eV under the highest, and with nitrogen can put it further. Its conduction edge passes over up to as many empty levels that are spread over fewer than ten atoms.", "notes_on_the_results": {"why_null": "Most of this design's stacks have no gap, so charge can cross their interfaces and pin the line-up. The mean barriers are left null, as are those of each stack with no gap."}, "run_times": ["r²SCAN and HSE06 on the channel's crystal in our DFT code (8 atoms): 44 s on 16 vCPUs (Intel Xeon).", "melt, quench and vibrations of the glass with PET-MAD, 6 runs (125 atoms): 1,807 to 3,124 s each on 4 vCPUs (AMD EPYC).", "r²SCAN relaxation of the glass in our DFT code, 5 runs (125 atoms): 89 to 434 s each on 16 vCPUs (AMD EPYC).", "levels of the glass in our DFT code, once with HSE06 and twice with dielectric-dependent PBE0, 5 runs (125 atoms): 281 to 481 s each on 16 vCPUs (AMD EPYC, Intel Xeon).", "r²SCAN relaxation of the glass in our DFT code, with no result: 279 s on 16 vCPUs (AMD EPYC).", "melt and quench of the insulator on the channel with PET-MAD, 10 runs (257 atoms): 846 to 3,329 s each on 16 vCPUs (AMD EPYC, Intel Xeon).", "r²SCAN relaxation of the stack in our DFT code, 10 runs (257 atoms): 271 to 1,049 s each on 16 vCPUs (AMD EPYC, Intel Xeon)."]}